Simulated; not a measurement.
{"formula": "ZnSc6S5", "space_group": "C2/m", "property": "optical response and colour of a metal", "method": {"name": "r²SCAN", "program": "dft", "known_error": "In our tests on 21 metals, its reflectance near 633 nm missed the measured one by 4 percentage points in the median, but by 19 to 28 in copper, TiN and AuAl₂, and in an earlier test by 38 in VN."}, "notes": ["The spectrum is that of independent particles, without local fields or spin–orbit coupling. The free electrons' damping isn't calculated, but taken as 0.1 eV. The transitions between bands are smeared by 0.1 eV, and their lifetimes, which would smooth peaks and dips, are left out.", "A reflectance is a flat surface's at normal incidence, and the colour is that of its mirror reflection in daylight. They and ε are means over polarisations. The film is free-standing and has that mean ε, and the sunlight is AM1.5G. The sphere is far smaller than the wavelength, and a value for a range is a mean over photon energy.", "The lowest plasmon is taken as the first energy at which ε₁ rises through zero with an ε₂ under 2, or under 5 if that zero is sharp. The strongest peak of energy loss can lie far higher. Over 8 eV ε₁ often grazes zero, so the plasmon can be many eV wide, and another zero could have counted. Its energy hasn't been tested against measurement."], "structure": {"cell": {"a": 6.435, "b": 11.132, "c": 6.428, "beta": 109.46}, "sites": [["Zn", "2a", 0, 0, 0], ["Sc", "4i", 0.2507, 0, 0.7523], ["Sc", "8j", 0.2507, 0.3333, 0.7512], ["S", "2d", 0, 0.5, 0.5], ["S", "4g", 0, 0.3338, 0], ["S", "4h", 0, 0.1676, 0.5]], "relaxed_in": "r²SCAN", "starting_structure": "a calculated one from the Alexandria database"}, "values": {"unscreened_plasma_energy_of_free_electrons_eV": 3.38, "least_unscreened_plasma_energy_over_polarisations_eV": 3.29, "polarisation_of_plasmon_and_onset": "none, as they are those of the mean ε", "lowest_plasmon_eV": 18.74, "interband_onset_eV": null, "reflectance_percent": {"450 nm": 40, "550 nm": 54, "633 nm": 58, "650 nm": 59}, "permittivity_at_633_nm": {"ε1": -6.2, "ε2": 12}, "interband_ε2": {"0.5 eV": 33, "0.75 eV": 28, "1 eV": 27, "1.25 eV": 25, "1.5 eV": 20, "2 eV": 11, "3 eV": 4.7, "5 eV": 5.9}, "plasmonic_quality_−ε1/ε2_at_633_nm": 0.51, "colour_CIELAB": {"L*": 78, "a*": 0, "b*": 14, "C*": 14}, "sunlight_absorbed_by_an_opaque_piece_percent": 45, "daylight_through_a_10_nm_film_percent": 43, "width_of_hyperbolic_range_eV": 0.0, "absorption_of_a_small_sphere_in_water_um2_per_um3": {"400 to 700 nm": 35, "700 to 1350 nm": 6.6}, "mean_interband_ε2_from_800_to_2500_nm": 26}, "ground_state": {"method": "r²SCAN", "program": "dft", "energy_above_hull_meV_per_atom": 31, "magnetic_order": "none"}, "notes_on_the_results": {"notes": ["The free electrons' plasma energy is 3.38 eV (3.5 at 12° from a, 3.3 at 32° from c and 3.3 along b). The mean ε₁ first rises through zero at 3.46 eV, but with an ε₂ of 3.0 that is too damped to count as a plasmon. With such a loss a zero counts only if its width is under a fifth of its energy, and this one's width is 1.71 eV. The lowest zero that is sharp, or has little loss, is the plasmon at 18.74 eV.", "Up to 8 eV, the mean ε₂ of the transitions between bands has a local peak of 7.0 at 5.5 eV. It is already over 1 at 0.3 eV, the lowest energy that is looked at, so no onset is given. A clear window, in which it stays under 1 just above the plasmon, is looked for only where the plasmon lies under 5 eV.", "At 633 nm, depending on the polarisation, the reflectance runs from 57 to 60%, a contrast of 3 points.", "Between 0.5 and 5 eV, a small sphere of it in water absorbs with its most prominent peak at 3.36 eV, where its cross-section for each volume is 55 μm² per μm³ and ε is −0.48 + 3.5i for the polarisation that absorbs most. The sphere's plasmon needs ε₁ near −3.5 and a small ε₂.", "From 0.66 eV to 1.24 eV, ε₁ is negative for one polarisation and positive for another, and that is the widest of several such stretches. But to count as hyperbolic it has to be larger in size than ε₂ in both, and no such range is 0.05 eV wide. Within that stretch it comes nearest at 1.05 eV, where ε is −4.0 + 32i along b and 3.4 + 28i at 19° from a."]}, "run_times": {"this_property": ["r²SCAN single point with independent-particle optics (12 atoms, 288 k-points, 150 bands, k·p interpolation between the k-points): 55 s on 16 vCPUs (AMD EPYC)."]}}